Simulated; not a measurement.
{"formula": "C3H9Li2NO7S", "space_group": "P-1", "property": "band gap under pressure", "method": {"name": "r²SCAN+rVV10, from cells of slightly less and more volume with the shape and atoms relaxed, at 0 K", "program": "dft", "known_error": "In our tests of r²SCAN on nine mostly stiff crystals without moments, the gap's dE/d ln V was on average 1.0 eV from the measured one and its dE/dP 7 meV per GPa, though a soft crystal's error per GPa can be many times that."}, "notes": ["The remaining notes are on the crystal's structure and ground state.", "The gap in r²SCAN+rVV10 is typically 20 to 30% too narrow, by our tests."], "caution": "Some of these results are doubtful; see the notes after them.", "structure": {"cell": {"a": 5.042, "b": 9.227, "c": 9.647, "alpha": 63.76, "beta": 82.8, "gamma": 86.25}, "sites": [["Li", "2i", 0.2289, 0.249, 0.1909], ["Li", "2i", 0.2389, 0.882, 0.9109], ["C", "2i", 0.258, 0.702, 0.4609], ["C", "2i", 0.2958, 0.8131, 0.6553], ["C", "2i", 0.4389, 0.733, 0.5585], ["O", "2i", 0.0518, 0.8487, 0.6428], ["O", "2i", 0.1362, 0.1697, 0.045], ["O", "2i", 0.221, 0.476, 0.1053], ["O", "2i", 0.1968, 0.3879, 0.7824], ["O", "2i", 0.2783, 0.1119, 0.8244], ["O", "2i", 0.4204, 0.7594, 0.0898], ["O", "2i", 0.4299, 0.8398, 0.7437], ["N", "2i", 0.1771, 0.8583, 0.3352], ["H", "2i", 0.0342, 0.8449, 0.2738], ["H", "2i", 0.0536, 0.5217, 0.1333], ["H", "2i", 0.0779, 0.6398, 0.5313], ["H", "2i", 0.0975, 0.9377, 0.3786], ["H", "2i", 0.3592, 0.631, 0.4046], ["H", "2i", 0.3422, 0.9098, 0.258], ["H", "2i", 0.352, 0.5524, 0.0976], ["H", "2i", 0.3919, 0.1916, 0.5142], ["H", "2i", 0.5227, 0.6187, 0.6388], ["S", "2i", 0.2963, 0.2302, 0.8896]], "relaxed_in": "r²SCAN+rVV10", "starting_structure": "a measured one from the Crystallography Open Database"}, "values": {"gap_slope_with_pressure_meV_per_GPa": null, "gap_slope_with_log_volume_eV": null, "least_direct_gap_slope_with_log_volume_eV": null, "hydrostatic_bulk_modulus_GPa": null}, "ground_state": {"method": "r²SCAN+rVV10", "program": "dft", "energy_above_hull_meV_per_atom": 60, "band_gap_eV": 5.84, "magnetic_order": "none"}, "notes_on_the_results": {"notes": ["Under pressure the structure rearranges, with atoms moving by up to 0.13 Å, so the numbers that follow may be far off, and don't count as results. With 2% less and more volume (steps of 0.02 in ln V), and the shape and atoms relaxed, the pressure changes by +0.51 and −0.40 GPa, which is a bulk modulus of 22.9 GPa. Each 1% of volume changes a by 0.23%, b by 0.35% and c by 0.15%, and the angles too. The r²SCAN+rVV10 gap changes by +32 meV when squeezed and by −26 meV when stretched, so dE/d ln V is −1.46 eV and dE/dP is 63.7 meV per GPa. The least direct gap changes by +32 meV when squeezed and by −27 meV when stretched, so its dE/d ln V is −1.48 eV and its dE/dP is 64.6 meV per GPa.", "The remaining notes are on the crystal's structure and ground state.", "The crystal's relaxation moved far from the starting structure.", "Its volume ends 5% smaller than in the measured structure from which it began. The calculation leaves out thermal and zero-point expansion."]}, "run_times": {"this_property": ["r²SCAN+rVV10 relaxation in a fixed cell, 11 runs (46 atoms, 112 k-points): from 20 s (1 step) to 84 s (9 steps) on 16 vCPUs (AMD EPYC), summing to 11 min.", "r²SCAN+rVV10 single point with band energies, 3 runs (46 atoms, 36 k-points, bands at 77 k-points): 19 to 21 s each on 16 vCPUs (AMD EPYC), summing to 61 s.", "Together these used 3.1 vCPU-hours."]}}